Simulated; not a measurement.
{"title": "A matched pair for the selective deposition of HfO₂: Hf(NEtMe)₄, with pyridine as the inhibitor, on W(110) and on SiO₂", "precursor": "Hf(NEtMe)₄ [tetrakis(ethylmethylamido)hafnium]", "inhibitor": "pyridine", "co-reactant": "H₂O [water]", "series": ["Selective deposition: each precursor, after pyridine, on two surfaces. The first is bare W(110), and the second is amorphous SiO₂ with 4.1 OH per nm²", "Selective deposition: Hf(NEtMe)₄ [tetrakis(ethylmethylamido)hafnium], after each inhibitor, on two surfaces. The first is bare W(110), and the second is amorphous SiO₂ with 4.1 OH per nm²"], "method": "Plane-wave PAW DFT, on periodic slabs. Learned potentials quenched any glass and proposed the poses and paths, and r²SCAN+rVV10 refined the lowest, so it gives the structures, bond lengths and charges. The other functionals' energies are single points on those structures, with hybrids only where the slab has a gap. A lower pose or path may exist, and only a few sorts of first reaction were searched. On a layer those were up to three sorts at what is left of the surface, and one attack on the inhibitor.", "known_errors": "Such calculations failed our test of whether they predict a measured selectivity. A kinetic rule, which we fixed beforehand, turned their energies into a call of growth on one surface, on the other, or with no selectivity. It was right for 22 of 50 published cases (44%), where always saying “no selectivity” is right for 25. Of the 25 selective cases it got 6 and had 3 backwards, and it called 9 of the other 25 selective. Where all the functionals agreed it was right for 19 of 38. On 24 further cases it got 11, as does that same guess. This tests the slabs, the energies and that rule together, and says nothing of any one energy's accuracy. The simpler comparisons of rates that are given here weren't tested themselves, and neither they nor the methods' agreement should be read as a forecast of whether or where a film grows. Each surface is one small, ideal patch, which is taken to stay as it is. A rate is that of the most reactive site that was found, however scarce, so a face with few such sites can seem as reactive as one with many. Steps, grain boundaries, dirt, later reactions, the precursor's decomposition in the gas and the growth of nuclei are left out, so a ratio of first steps' rates isn't a film's selectivity. This method's transition states missed our check against measurements: r²SCAN+rVV10 put 18 of 19, mostly of small molecules on silicon and metals, lower against the gas than experiments do, and was off by 0.38 eV on average (76% of their mean size, or 3.7 decades in a rate at 250 °C), and rev-vdW-DF2 by 0.30 eV (59%). A second check judged r²SCAN+rVV10's mean errors by pass marks that we fixed beforehand. Its measurements are mostly of small molecules, and its desorptions mostly of weakly bound ones, near 200 K. The 55 free-energy barriers to desorption from metals were 22% off, mostly too high, which passes, but is no better than guessing one value for all (rev-vdW-DF2 was 30% off, mostly too low, and misses). Without Au and Ag r²SCAN+rVV10's error is 32%, which would miss. The 31 on bare oxides and graphite were 18% off, which passes (rev-vdW-DF2 was 29% off, and misses). The 20 prefactors of desorption were 1.5 decades off, mostly too high, which only just passes, but is no better than guessing one value for all. The 16 free-energy barriers to a first reaction on metals were 26% off, mostly too low, which misses (rev-vdW-DF2 was 26% off, mostly too low, and misses). The 14 free-energy barriers to a layer's decomposition on metals were 51% off, mostly too high, which misses, and is no better than guessing one value for all (rev-vdW-DF2 was 50% off, and misses). The worst was four times too high, in a perfect layer that left its fragments no free site, and 3 more layers gave no value. The 10 chances that a precursor reacts at a collision were 4.2 decades off, too high in 8, which misses, and is no better than guessing one value for all (rev-vdW-DF2 was 4.0 decades off, too high in 8, and misses). About half of those references are our estimates from the dose that saturates a face, whereas the calculation is for its best site. The 12 chances that H₂ or CH₄ reacts at a collision with a metal were 1.6 decades off, too high in 12, which passes (rev-vdW-DF2 was 1.0 decades off, too high in 10, and passes). The 43 full layers' densities were 27% off, which misses. On metals the outcome was right for 42 of 43 molecules that react on heating, and 18 of 27 that leave whole, which misses. Another 5 of its slowest cases hadn't ended. No rate was checked for a precursor of Mo, Ru or Hf, on a native oxide, or for any precursor on a layer. The SiO₂ slab isn't in its lowest form. The values here count from the slab as it was prepared, unless they say otherwise.", "definitions": "Energies are electronic ones, in eV, with no zero-point term. A binding energy, a top and a reaction energy count from the surface and the molecule apart, and are negative where they lie lower. A reaction's top is its highest saddle, or what stands in for one, and its products may lie higher still. Its barrier is that top above the whole molecule's bound state, as it's given. No barrier was searched between that state and the gas or a path's start, so the desorption barrier is taken as the binding's size. A reaction's values are those of the site where its path was followed, and its product may lie lower at another. A table of the fastest reaction's rates takes each method's own fastest at each temperature. But on a layer each reaction's way in from the gas was followed too, and gives the top where it's the harder step. A layer's loss counts from the intact layer, with any co-reactant apart. It's that of one of the better-held molecules, so a weaker one may go sooner, and the last ones later. A method that has no value for it is given r²SCAN+rVV10's in the fates. Those and the uptakes are a freshly dosed layer's, before any co-reactant. A star marks what is bound to the surface, and ·H a molecule or ligand that has taken up a hydrogen.", "rates": {"about": "Rates are by transition-state theory, from each named method's energies on r²SCAN+rVV10's structures, with a value for each temperature. The spread is the range of the methods' logarithms. rev-vdW-DF2 and optB88-vdW are close kin, so their agreement shows little. Gases are ideal, with their translation, rigid rotation, symmetry number and spin. Calculated vibrations are r²SCAN+rVV10's harmonic ones, of the whole molecule and of the surface's light atoms that it engages. A small imaginary one counts as real, and any under 50 cm⁻¹ is raised to that. Estimated vibrations come from a rule of ours, which turns a gas's rigid motions into soft vibrations and is fitted to calculated ones, so their prefactors are only typical ones. On 919 calculated states, most of them outside that fit, it misses the free energy's thermal part by 12% on average (about 13-fold in a rate at 280 °C), and by far more with bulky ligands, so it's shifted to match a like calculated state where there is one. For a bulky precursor that is bonded or reacting on an insulator's layer, that shift instead comes from fits of ours to how tightly its structure is held, made on about 4,000 calculated states. With each face left out in turn, they miss those states' thermal part by 5% on average (about threefold in a rate at 250 °C). They're less sure in the most crowded states, and at a top that is no saddle. On a conductor's layer the same fits are used, and are less sure, since they were made on insulators. They're corrected there by half of their mean miss on the clean face, for that precursor or else for others. Every site is taken to cover 0.2 nm², to match the calculated one, to ignore its neighbours and to trap each molecule that strikes it while it's empty. Desorption follows from that by detailed balance. “At once” marks a constant over kT/h, about 10¹³ s⁻¹, where this theory fails and no spread is given. A reaction's rate is how fast an unreacted site is converted for good, if that were its only reaction. A product can fall back until its by-product leaves, or until a further step uses it up, which is assumed to take a second. Only the time that a site spends unreacted is counted, so a rate can exceed that step's. A reaction with no barrier, whose product lies below the bound molecule, is taken straight from the gas, with no wait as that molecule, so its rate is an upper limit. A layer's group that leaves as a molecule counts as lost only once it's in the gas. An H atom that splits off an arriving molecule on a metal is assumed not to return. The rate includes the wait for a molecule, so it can't exceed the collisions, and methods that all reach that limit may still differ on the barrier. Tunnelling, other conformers and a weakly bound molecule's free gliding are left out, so the spread isn't the whole error. These are single steps on an ideal face, and not rates of growth.", "celsius": [150, 250, 350], "pressures_Pa": {"precursor": 10, "inhibitor": 100, "co-reactant": 100}}, "surfaces": {"W(110)": {"is": "bare W(110)", "work_function_eV": {"r²SCAN+rVV10": 4.99}}, "SiO₂": {"is": "amorphous SiO₂ with 4.1 OH per nm²", "note": "This is one patch of 1.5 nm² of one glass, whose sites differ from each other and from other patches'. It has strained small rings, and hollows about 5 Å deep.", "slab's_band_edges_from_the_vacuum_eV": {"r²SCAN+rVV10": {"highest_filled": -8.15, "lowest_empty": -1.93}, "HSE06-D3(BJ)": {"highest_filled": -9.09, "lowest_empty": -1.75}}}}, "precursor_on_the_clean_surfaces": {"W(110)": {"cell": "1.13 nm², 64 atoms before the gas, 3×3 k-points and 510 eV", "doubts": ["Some of these results are doubtful; see the notes after them."], "whole_molecule": {"held_by": "3 bonds between its Hf and the face's W and 3 bonds between its N and the face's W", "shortest_distances_Å": {"its Hf to the face's W": 3.0, "its N to the face's W": 2.31}, "its_most_stretched_bond": "Hf–N, by 7%", "bader_charge_of_the_bound_molecule_e": -0.41, "binding_energy_eV": {"r²SCAN+rVV10": -3.84, "rev-vdW-DF2": -3.23, "optB88-vdW": -3.2, "spread": "0.64 eV (17%)"}, "vibrations": "calculated", "desorption": {"log10_prefactor_per_second_at_250_C": 23.9, "log10_rate_constant_per_second": {"r²SCAN+rVV10": [-21.7, -12.9, -7.0], "rev-vdW-DF2": [-14.5, -7.1, -2.2], "optB88-vdW": [-14.1, -6.8, -1.9], "spread": [7.6, 6.1, 5.1]}}}, "fastest_reaction_by_r²SCAN+rVV10_at_250_C": {"equation": "Hf(NEtMe)₄ → C₁₂H₃₁HfN₄* + H*, by C–H scission", "doubts": ["Some of these results are doubtful; see the notes after them."], "sort": "scission of one of its C–H bonds", "lengths_at_its_top_Å": {"C–H, parting": 1.49}, "bader_charge_of_the_gas's_atoms_at_its_end_e": -1.27, "barrier_eV": {"r²SCAN+rVV10": 0.43, "rev-vdW-DF2": 0.41, "optB88-vdW": 0.48, "spread": "0.07 eV (16%)"}, "top_eV": {"r²SCAN+rVV10": -3.41, "rev-vdW-DF2": -2.83, "optB88-vdW": -2.72, "spread": "0.69 eV (20%)"}, "reaction_energy_eV": {"r²SCAN+rVV10": -4.76, "rev-vdW-DF2": -4.0, "optB88-vdW": -3.85, "spread": "0.91 eV (19%)"}, "vibrations": "calculated", "log10_prefactor_per_second_at_250_C": 12.9, "notes_on_the_results": {"doubts": ["On its path the molecule comes near its periodic image, so the values include that contact."]}}, "log10_rate_of_the_fastest_reaction_per_site_per_second": {"r²SCAN+rVV10": [4.1, 4.1, 4.0], "rev-vdW-DF2": [4.1, 4.1, 4.0], "optB88-vdW": [4.1, 4.1, 4.0], "spread": [0.0, 0.0, 0.0]}, "other_reactions": [{"equation": "Hf(NEtMe)₄ → Hf(NEtMe)₃* + NEtMe*", "doubts": ["Some of these results are doubtful; see the notes after them."], "r²SCAN+rVV10": {"reaction_energy_eV": -3.97}, "notes_on_the_results": {"doubts": ["At 250 °C its product mostly falls back.", "On its path the molecule comes near its periodic image, so the values include that contact.", "Its reaction energy is that of a lower form of the product, to which no way was calculated."]}}], "notes_on_the_results": {"doubts": ["The bound molecule comes within 2.4 Å of its periodic image, so its energy includes that contact."]}}, "SiO₂": {"cell": "1.45 nm², 101 atoms before the gas, 1×1 k-points and 540 eV", "whole_molecule": {"held_by": "1 bond between its N and the face's Si, 1 bond between its Hf and the face's O and 1 hydrogen bond between its N and the face's H", "shortest_distances_Å": {"its N to the face's Si": 1.88, "its Hf to the face's O": 2.26, "its N to the face's H": 1.71}, "its_most_stretched_bond": "Hf–N, by 10%", "bader_charge_of_the_bound_molecule_e": 0.15, "binding_energy_eV": {"r²SCAN+rVV10": -1.71, "rev-vdW-DF2": -1.52, "optB88-vdW": -1.96, "HSE06-D3(BJ)": -1.72, "ωB97M-V": -1.78, "spread": "0.44 eV (26%)"}, "vibrations": "calculated", "desorption": {"log10_prefactor_per_second_at_250_C": 22.7, "log10_rate_constant_per_second": {"r²SCAN+rVV10": [4.2, 7.7, 10.1], "rev-vdW-DF2": [6.4, 9.5, 11.6], "optB88-vdW": [1.2, 5.3, 8.1], "HSE06-D3(BJ)": [4.0, 7.6, 10.0], "ωB97M-V": [3.2, 7.0, 9.5], "spread": [5.2, 4.2, 3.5]}}}, "fastest_reaction_by_r²SCAN+rVV10_at_250_C": {"equation": "O–H* + Hf(NEtMe)₄ → O–Hf(NEtMe)₃* + HNEtMe, with further changes of bonds", "doubts": ["Some of these results are doubtful; see the notes after them."], "sort": "exchange of its NEtMe with the face's O–H", "reaction_energy_with_the_by_product_in_the_gas_eV": {"r²SCAN+rVV10": -2.05, "rev-vdW-DF2": -2.0, "optB88-vdW": -2.23, "HSE06-D3(BJ)": -2.17, "ωB97M-V": -2.01, "spread": "0.23 eV (11%)"}, "desorption_barrier_of_the_by_product_eV": {"r²SCAN+rVV10": 1.4, "rev-vdW-DF2": 1.27, "optB88-vdW": 1.49, "HSE06-D3(BJ)": 1.35, "ωB97M-V": 1.51, "spread": "0.24 eV (17%)"}, "vibrations": "calculated", "notes_on_the_results": {"doubts": ["No barrier was found on the path to its product, so its rate is an upper limit.", "Bonds other than its own changed too, and the energies include that."]}}, "log10_rate_of_the_fastest_reaction_per_site_per_second": {"r²SCAN+rVV10": [4.1, 4.1, 4.0], "rev-vdW-DF2": [4.1, 4.1, 4.0], "optB88-vdW": [4.1, 4.1, 4.0], "HSE06-D3(BJ)": [4.1, 4.1, 4.0], "ωB97M-V": [4.1, 4.1, 4.0], "spread": [0.0, 0.0, 0.0]}}}, "inhibitor_on_the_clean_surfaces": {"W(110)": {"cell": "1.13 nm², 64 atoms before the gas, 3×3 k-points and 510 eV", "whole_molecule": {"held_by": "1 bond between its N and the face's W and 9 bonds between its C and the face's W", "shortest_distances_Å": {"its N to the face's W": 2.08, "its C to the face's W": 2.19}, "its_most_stretched_bond": "N–C, by 6%", "bader_charge_of_the_bound_molecule_e": -1.25, "binding_energy_eV": {"r²SCAN+rVV10": -3.34, "rev-vdW-DF2": -2.88, "optB88-vdW": -2.62, "spread": "0.72 eV (22%)"}, "vibrations": "calculated", "desorption": {"log10_prefactor_per_second_at_250_C": 18.5, "log10_rate_constant_per_second": {"r²SCAN+rVV10": [-21.6, -13.9, -8.7], "rev-vdW-DF2": [-16.1, -9.5, -5.0], "optB88-vdW": [-12.9, -6.9, -2.9], "spread": [8.7, 7.0, 5.8]}}}, "fastest_reaction_by_r²SCAN+rVV10_at_250_C": {"equation": "pyridine → C₅H₄N* + H*, by C–H scission", "doubts": ["Some of these results are doubtful; see the notes after them."], "sort": "scission of one of its C–H bonds", "lengths_at_its_top_Å": {"C–H, parting": 1.65}, "bader_charge_of_the_gas's_atoms_at_its_end_e": -1.91, "barrier_eV": {"r²SCAN+rVV10": 0.79, "rev-vdW-DF2": 0.72, "optB88-vdW": 0.75, "spread": "0.07 eV (9%)"}, "top_eV": {"r²SCAN+rVV10": -2.56, "rev-vdW-DF2": -2.16, "optB88-vdW": -1.87, "spread": "0.69 eV (27%)"}, "reaction_energy_eV": {"r²SCAN+rVV10": -3.61, "rev-vdW-DF2": -3.11, "optB88-vdW": -2.83, "spread": "0.78 eV (22%)"}, "vibrations": "calculated", "log10_prefactor_per_second_at_250_C": 13.5, "notes_on_the_results": {"doubts": ["By r²SCAN+rVV10 at 250 °C its H could return within a second, so its rate holds only if that H is carried off."]}}, "log10_rate_of_the_fastest_reaction_per_site_per_second": {"r²SCAN+rVV10": [5.2, 5.4, 5.4], "rev-vdW-DF2": [5.4, 5.4, 5.4], "optB88-vdW": [5.3, 5.4, 5.4], "spread": [0.2, 0.0, 0.0]}}, "SiO₂": {"cell": "1.45 nm², 101 atoms before the gas, 1×1 k-points and 540 eV", "whole_molecule": {"held_by": "1 hydrogen bond between its N and the face's H", "shortest_distances_Å": {"its N to the face's H": 1.55}, "bader_charge_of_the_bound_molecule_e": 0.1, "binding_energy_eV": {"r²SCAN+rVV10": -1.17, "rev-vdW-DF2": -1.15, "optB88-vdW": -1.32, "HSE06-D3(BJ)": -1.28, "ωB97M-V": -1.12, "spread": "0.20 eV (17%)"}, "vibrations": "calculated", "desorption": {"log10_prefactor_per_second_at_250_C": 16.7, "log10_rate_constant_per_second": {"r²SCAN+rVV10": [3.8, 6.3, 7.9], "rev-vdW-DF2": [4.1, 6.5, 8.1], "optB88-vdW": [2.1, 4.9, 6.8], "HSE06-D3(BJ)": [2.5, 5.3, 7.1], "ωB97M-V": [4.4, 6.7, 8.3], "spread": [2.3, 1.8, 1.5]}}}, "reactions": "None was found, of the sorts that are searched."}}, "inhibitor_layers": {"W(110)": {"form": "a layer of C₅H₄N from pyridine, held by N–W and C–W bonds (pyridine → C₅H₄N* + ½ H₂)", "molecules_in_the_cell": 7, "molecules_per_nm2": 4.7, "height_Å": 5.1, "bonds_to_the_face": {"N–W": {"for_each_molecule": 1.6, "mean_Å": 2.21}, "C–W": {"for_each_molecule": 2.1, "mean_Å": 2.31}}, "share_of_the_face_hidden_from_above": 0.95, "widest_opening_from_above_Å": 1.1, "widest_opening_with_one_missing_Å": 2.1, "energy_of_adding_the_first_eV": {"r²SCAN+rVV10": -2.52, "rev-vdW-DF2": -2.24, "optB88-vdW": -2.05, "spread": "0.47 eV (19%)"}, "loss_by_H₂O": {"equation": "C₅H₄N* + H₂O → pyridine + OH*", "doubts": ["Some of these results are doubtful; see the notes after them."], "reaction_energy_with_the_by_product_in_the_gas_eV": {"r²SCAN+rVV10": 0.37, "rev-vdW-DF2": 0.43, "optB88-vdW": 0.53, "spread": "0.16 eV (43%)"}, "vibrations": "calculated", "notes_on_the_results": {"doubts": ["Its path passes through a minimum at -1.53 eV in r²SCAN+rVV10, and its rate includes the wait there, with another state's vibrations standing in for that minimum's.", "The layer is crowded, in that its weakest molecule gains 1.6 eV less than a lone one in r²SCAN+rVV10. Any one molecule's loss can relieve that, so a fast loss may only thin the layer."]}}}, "SiO₂": {"form": "a layer of whole pyridine molecules (pyridine → pyridine*)", "doubts": ["Some of these results are doubtful; see the notes after them."], "molecules_in_the_cell": 3, "molecules_per_nm2": 2.1, "height_Å": 2.8, "hydrogen_bonds": {"the face's O–H to its N": {"for_each_molecule": 1.0, "mean_Å": 1.63}}, "share_of_the_face_hidden_from_above": 0.55, "widest_opening_from_above_Å": 5.6, "widest_opening_with_one_missing_Å": 5.7, "face's_protons_left_in_the_cell": {"O–H": 6}, "energy_of_adding_the_first_eV": {"r²SCAN+rVV10": -1.17, "rev-vdW-DF2": -1.15, "optB88-vdW": -1.32, "HSE06-D3(BJ)": -1.28, "ωB97M-V": -1.12, "spread": "0.20 eV (17%)"}, "notes_on_the_results": {"doubts": ["By r²SCAN+rVV10 this form wouldn't be taken up in 100 s at 100 Pa and then stay for a second, between 100 and 300 °C, so the layer may not form.", "The layer that we call full hides 55% of the face, not counting the face's own groups, and has an opening 5.6 Å wide. One more molecule can be added, and only our criterion on its energy stops the layer there."]}}}, "precursor_on_a_full_layer": {"W(110)": {"cell": "1.48 nm², with 154 atoms in the slab and its layer, 2×2 k-points and a cutoff of 510 eV", "whole_molecule": {"held_by": "no bond or hydrogen bond, going by distances", "shortest_distances_Å": {"its H to an inhibitor's H": 2.17}, "height_of_its_Hf_above_the_undisturbed_layer's_highest_heavy_atom_Å": 3.9, "bader_charge_of_the_bound_molecule_e": 0.0, "binding_energy_eV": {"r²SCAN+rVV10": -0.75, "rev-vdW-DF2": -0.62, "optB88-vdW": -0.94, "spread": "0.32 eV (43%)"}, "vibrations": "estimated", "desorption": {"log10_rate_constant_per_second": {"r²SCAN+rVV10": [12.9, "at once", "at once"], "rev-vdW-DF2": ["at once", "at once", "at once"], "optB88-vdW": [10.6, 12.5, "at once"]}}}, "fastest_reaction_by_r²SCAN+rVV10_at_250_C": {"equation": "Hf(NEtMe)₄ → C₁₂H₃₁HfN₄* + H*, by C–H scission", "doubts": ["Some of these results are doubtful; see the notes after them."], "sort": "scission of one of its C–H bonds", "lengths_at_its_top_Å": {"C–H, parting": 1.56}, "barrier_eV": {"r²SCAN+rVV10": 2.15, "rev-vdW-DF2": 2.21, "optB88-vdW": 2.25, "spread": "0.10 eV (5%)"}, "reaction_energy_eV": {"r²SCAN+rVV10": 0.39, "rev-vdW-DF2": 0.77, "optB88-vdW": 0.55, "spread": "0.38 eV (97%)"}, "vibrations": "estimated", "log10_prefactor_per_second_at_250_C": 12.7, "notes_on_the_results": {"doubts": ["By r²SCAN+rVV10 at 250 °C its H could return within a second, so its rate holds only if that H is carried off.", "Its saddle wasn't followed down to the reactants and the products.", "The search moved inhibitors by up to 1.6 Å across the face, and the energies include that. No barrier to those moves was calculated, so the layer may block more than this shows."]}}, "log10_rate_of_the_fastest_reaction_per_site_per_second": {"r²SCAN+rVV10": [-19.4, -16.4, -14.4], "rev-vdW-DF2": [-21.6, -18.2, -15.9], "optB88-vdW": [-18.2, -15.5, -13.6], "spread": [3.4, 2.7, 2.3]}}, "SiO₂": "It wasn't calculated, since this layer isn't shown to stay at any of these temperatures, by any of the methods."}, "precursor_on_a_layer_with_one_molecule_missing": {"W(110)": {"cell": "1.48 nm², with 144 atoms in the slab and its layer, 2×2 k-points and a cutoff of 510 eV", "doubts": ["Some of these results are doubtful; see the notes after them."], "whole_molecule": {"held_by": "no bond or hydrogen bond, going by distances", "shortest_distances_Å": {"its H to an inhibitor's H": 2.23}, "height_of_its_Hf_above_the_undisturbed_layer's_highest_heavy_atom_Å": 3.3, "bader_charge_of_the_bound_molecule_e": -0.01, "binding_energy_eV": {"r²SCAN+rVV10": -0.86, "rev-vdW-DF2": -0.7, "optB88-vdW": -1.06, "spread": "0.36 eV (42%)"}, "vibrations": "estimated", "desorption": {"log10_rate_constant_per_second": {"r²SCAN+rVV10": [11.5, "at once", "at once"], "rev-vdW-DF2": ["at once", "at once", "at once"], "optB88-vdW": [9.1, 11.3, 12.8]}}}, "fastest_reaction_by_r²SCAN+rVV10_at_250_C": {"equation": "Hf(NEtMe)₄ → C₁₂H₃₁HfN₄* + H*, by C–H scission", "doubts": ["Some of these results are doubtful; see the notes after them."], "sort": "scission of one of its C–H bonds", "lengths_at_its_top_Å": {"C–H, parting": 1.56}, "barrier_eV": {"r²SCAN+rVV10": 1.58, "rev-vdW-DF2": 1.69, "optB88-vdW": 1.78, "spread": "0.20 eV (13%)"}, "vibrations": "estimated", "log10_prefactor_per_second_at_250_C": 12.2, "notes_on_the_results": {"doubts": ["By r²SCAN+rVV10 at 250 °C its H could return within a second, so its rate holds only if that H is carried off.", "The search took the layer to a lower form. Relaxed alone in r²SCAN+rVV10, it lies 0.29 eV lower for the reaction's top and 0.29 eV lower for the products on the surface, and those energies count from it. No barrier to the layer's change was calculated."]}}, "log10_rate_of_the_fastest_reaction_per_site_per_second": {"r²SCAN+rVV10": [-11.7, -10.4, -9.4], "rev-vdW-DF2": [-14.9, -12.9, -11.5], "optB88-vdW": [-11.7, -10.3, -9.4], "spread": [3.2, 2.6, 2.1]}, "notes_on_the_results": {"doubts": ["The search took the layer to a lower form. Relaxed alone in r²SCAN+rVV10, it lies 0.28 eV lower for the bound precursor, and that energy counts from it. No barrier to the layer's change was calculated."]}}, "SiO₂": "It wasn't calculated, since this layer isn't shown to stay at any of these temperatures, by any of the methods."}, "comparison": {"about": "These are calculated steps on ideal slabs, and no forecast of whether or where a film grows, even where the methods agree. A rule that we built on such steps called 22 of 50 published cases of selective deposition rightly (44%), where always saying “no selectivity” gets 25. What follows comes from the same states as the rates above. The precursor's uptake is how often an empty site gains it for at least a second. Where the bound molecule stays that long, every collision is assumed to count, less any that a calculated saddle before that state turns back. Otherwise it's the collisions times the chance of its likeliest reaction that leaves its central atom there. It has a range where a product can fall back or carry that atom off, or where the whole molecule, if it ignored its neighbours, would fill most sites but leaves within a second, as the further step that uses that state up takes a second or no time. Where r²SCAN+rVV10 has a by-product leave within that second, its calculated exit is the further step, and gives no range. By our own criterion the inhibitor stays where a lone molecule takes the layer's form within 100 s at 100 Pa, and then can't return to the gas within a second. A form that loses an H to a metal, or an acidic one to a bare metallic nitride's N or a metal's adsorbed O (whose hop to the metal is assumed), stays instead unless it's over 0.2 eV uphill in free energy, with that H adsorbed or gone as H₂ at 0.1 Pa, and always where we lack the H's energy. The layer is then taken to be complete, unless heat removes one of its molecules, or takes one over the top of a scission on a metal (other than a β hydrogen's), within a second, which may only thin it, and the precursor then has no rate. Nor has it where a form that wouldn't last crosses such a top, or loses one of two fragments other than H, sooner than it returns to the gas. Otherwise, where no form stays the surface is taken to be clean, though a few molecules may still break there, and where only another form does, whose layer wasn't calculated, the precursor has no rate. A layer is full by our own cut-off on what a further molecule gains, and a missing molecule's site is as it was before the inhibitor came. Further bonds, cross-links and reactions of a molecule's leftover ligands are left out, and only a few sorts of loss were searched. A form that has given off a by-product is assumed not to return, though on a hydroxylated oxide it might, by taking a neighbouring OH's proton.", "the_inhibitor's_fate": {"W(110)": {"note": "These leave out its decomposition, which has no calculated rate.", "r²SCAN+rVV10": ["stays unless it decomposes", "stays unless it decomposes", "stays unless it decomposes"], "rev-vdW-DF2": ["stays unless it decomposes", "stays unless it decomposes", "stays unless it decomposes"], "optB88-vdW": ["stays unless it decomposes", "stays unless it decomposes", "stays unless it decomposes"]}, "SiO₂": {"r²SCAN+rVV10": ["doesn't stay", "doesn't stay", "doesn't stay"], "rev-vdW-DF2": ["doesn't stay", "doesn't stay", "doesn't stay"], "optB88-vdW": ["doesn't stay", "doesn't stay", "doesn't stay"], "HSE06-D3(BJ)": ["doesn't stay", "doesn't stay", "doesn't stay"], "ωB97M-V": ["doesn't stay", "doesn't stay", "doesn't stay"]}}, "log10_of_the_precursor's_uptake_on_W(110)_over_that_on_SiO₂": {"without the inhibitor": {"r²SCAN+rVV10": [0.0, 0.0, 0.0], "rev-vdW-DF2": [0.0, 0.0, 0.0], "optB88-vdW": [0.0, 0.0, 0.0], "spread": [0.0, 0.0, 0.0]}}, "at_250_C": {"the inhibitor": "By r²SCAN+rVV10, on W(110) the inhibitor stays unless it decomposes, and on SiO₂ it doesn't stay. On W(110) H₂O removes a better-held molecule of the layer in about 10^1 s (C₅H₄N* + H₂O → pyridine + OH*, +0.4 eV), which may only thin it, as it's crowded. What that leaves can differ from the calculated gap. On W(110) no rate is given for the layer's loss by heat.", "without the inhibitor": "By r²SCAN+rVV10, on W(110) the precursor binds by 3.8 eV and stays, and is assumed to be taken up at every collision, which is an upper limit, as any barrier on its way in is left out. On SiO₂ the precursor is taken up by reacting (O–H* + Hf(NEtMe)₄ → O–Hf(NEtMe)₃* + HNEtMe, with further changes of bonds), at about 10^4 s⁻¹. On SiO₂ DFT didn't search for a barrier on the way to that path's start, so the rate may be too high. Its calculated uptake is within tenfold on the two by all 3 methods. It's over 1 s⁻¹ on both by all 3 methods."}}, "run_times": {"about": "Measured hours of all the calculations that this pair draws on, most of which other records share. A card is a GPU.", "programs": ["dft", "dft", "PET-MAD-S 1.6.0", "dft-python", "simple-dftd3 1.7"], "r²SCAN+rVV10": {"core_hours": 1365.12}, "rev-vdW-DF2": {"core_hours": 167.3}, "optB88-vdW": {"core_hours": 187.88}, "HSE06-D3(BJ)": {"core_hours": 1.13, "card_hours": 0.06}, "ωB97M-V": {"core_hours": 5.3, "card_hours": 0.11}, "searches, and other runs": {"core_hours": 407.37, "card_hours": 0.19}}}